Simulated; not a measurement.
{"formula": "FeCo7", "space_group": "Fm-3m", "property": "relaxed structure and formation energy", "method": {"name": "r²SCAN", "program": "dft", "known_error": "On magnetic metals in our tests, it missed measured formation enthalpies by 0.08 eV per atom and volumes by 2% on average. Its competing phases and elements may have used one too. Put on one zero, their energies agreed within 0.13 meV per atom in nine of ten, but about one magnetic run in fifty ended in another state."}, "notes": ["A learned potential took the relaxation's first steps, and DFT finished it. No distortion of lower symmetry was looked for, except any that an order of spins or orbitals brings, so the crystal may be unstable against one.", "The hull is built from a list of measured and predicted phases of these elements, in the same method. Most of those were relaxed by a learned potential and then loosely by DFT, which in a few left the potential's cell as it was.", "In our tests the cohesive energies of 22 transition metals missed by 0.4 eV per atom on average, and a compound carries its elements' errors in proportion.", "The states at the Fermi level are averaged over about 0.1 eV.", "A label such as Co1 counts that element's sites, in the structure's order.", "The formation energy is relative to ferromagnetic bcc Fe and ferromagnetic fcc Co (lower in r²SCAN than its usual form).", "Our list of phases has no other structure of this formula, so none was compared.", "r²SCAN puts the magnetic metals Cr, Fe and Co too low in energy beside many of their compounds, so one that has been made can seem unstable, most of all where that element is among its competing phases. In our tests, the formation energies of CoSb, Co₂P, Zr₂Co, HfCo₂, FeGe, FeSi and Cr₃Si lay about 0.1 to 0.2 eV per atom above measured ones, but those of Pt's alloys with Cr or Fe (CrPt₃, FePt, FePt₃ and Fe₃Pt) lay about as far below.", "r²SCAN can give a metal moments that are too large, or that the real one lacks, and can choose the wrong order."], "structure": {"cell": {"a": 7.051}, "sites": [["Fe", "4a", 0, 0, 0], ["Co", "4b", 0.5, 0.5, 0.5], ["Co", "24d", 0, 0.25, 0.25]], "relaxed_in": "r²SCAN", "before_relaxation": {"source": "a calculated one from the Alexandria database", "space_group": "Fm-3m", "cell": {"a": 7.074}, "sites": [["Fe", "4a", 0, 0, 0], ["Co", "4b", 0.5, 0.5, 0.5], ["Co", "24d", 0, 0.25, 0.25]]}}, "values": {"formation_energy_eV_per_atom": -0.012, "energy_above_hull_meV_per_atom": 43, "cohesive_energy_eV_per_atom": 4.73, "band_gap_eV": 0.0, "states_at_fermi_level_per_eV_per_atom": 0.6, "unenhanced_sommerfeld_coefficient_mJ_per_K2_per_mol_of_atoms": 1.41, "density_g_per_cm3": 8.87, "volume_Å3_per_atom": 10.96, "magnetic_order": "ferromagnetic", "kind_of_order_is_decided_in_this_method": true, "net_moment_μB_per_formula_unit": 15.49, "dimensions_of_bonding": 3, "is_polar": false, "nearest_neighbours_Å": {"Co–Co": 2.49, "Fe–Co": 2.49}, "neighbours": {"Fe": "12 Co at 2.49 Å [cuboctahedron]", "Co1": "12 Co at 2.49 Å [cuboctahedron]", "Co2": "2 Fe at 2.49 Å and 10 Co at 2.49 Å [cuboctahedron]"}, "lowest_mixture_of_other_formulas": [{"formula": "Co", "share_of_atoms": 0.708}, {"formula": "Fe3Co4", "space_group": "I4/mmm", "share_of_atoms": 0.292, "formation_energy_eV_per_atom": -0.189, "structure_is_from": "Alexandria"}], "energy_above_that_mixture_meV_per_atom": 43}, "notes_on_the_results": {"notes": ["The relaxed crystal is itself among the listed phases, one from Alexandria."]}, "run_times": {"relaxation_and_ground_state": ["The learned potential PET-OMat, first guess at the structure, which DFT may not use (8 atoms): 8 s on 4 vCPUs (Intel Xeon).", "r²SCAN single point, 10 runs: from 5 s (8 atoms, 5×5×5 k-mesh, spin-polarised) to 30 s (16 atoms, 216 k-points, spin-polarised, light settings) on 4 vCPUs, summing to 1.7 min.", "r²SCAN single point, 3 runs (spin-polarised): from 7 s (8 atoms, 1,024 k-points) to 26 s (16 atoms, 500 k-points) on 16 vCPUs, summing to 43 s.", "r²SCAN relaxation (8 atoms, 432 k-points, spin-polarised, 5 steps): 4 s on one H100 GPU.", "r²SCAN relaxation, 3 runs (spin-polarised): from 8 s (8 atoms, 432 k-points, 2 steps) to 17 s (16 atoms, 256 k-points, 7 steps) on 16 vCPUs (AMD EPYC), summing to 38 s.", "r²SCAN single point, 4 runs (8 atoms, spin-polarised): from 17 s to 4.7 min (both of those: 7×7×7 k-mesh, light settings) on 4 vCPUs (AMD EPYC), summing to 9.3 min.", "r²SCAN single point with band energies (8 atoms, 1,024 k-points, bands at 96 k-points, spin-polarised): 20 s on 4 vCPUs (Intel Xeon 6975P-C).", "Together these used 67 vCPU-minutes and 4 s of an H100."]}}